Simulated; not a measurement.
{"formula": "Fe2ZrGe", "space_group": "Fm-3m", "property": "magnetic ground state among collinear orders", "method": {"name": "r²SCAN", "program": "dft", "known_error": "On metals of V to Ni other than oxides and halides in our tests, it told rightly whether a magnet has a net moment or is an antiferromagnet in 82 of 96, made strong magnets' net moments 14% too large on average, and gave moments to 13 of 22 that have no magnetic order. Its competing phases and elements may have used any of our builds. Put on one zero, their energies agreed within 0.13 meV per atom in nine of ten, but about one magnetic run in fifty ended in another state."}, "notes": ["The moments are spins alone, and a site's is that within a sphere whose radius is about 0.4 of its atom's shortest bond.", "Plain r²SCAN's moments in the antiferromagnetic metals that we tested were about right where the measured ones are large, but 1 to 2 μB too high where those are about 2 μB or less. Plain r²SCAN also gives moments, small or large, to many metals that have no magnetic order."], "caution": "Some of these results are doubtful; see the notes after them.", "values": {"magnetic_order": "antiferromagnetic", "kind_of_order_is_decided_in_this_method": true, "net_moment_μB_per_formula_unit": 0.0, "site_moments_μB": {"Fe": [2.02, -2.02]}, "list_of_orders": [{"order": "the ground state's order (spins opposed in 1/3 of the Fe–Fe pairs at 3.07 Å)", "energy_meV_per_magnetic_atom": -62}, {"order": "spins opposed in all of the Fe–Fe pairs at 3.07 Å (1.0 μB on Fe)", "energy_meV_per_magnetic_atom": -0.7}, {"order": "parallel spins (2.5 μB on Fe)", "energy_meV_per_magnetic_atom": 0}, {"order": "spins opposed in half of the Fe–Fe pairs at 3.07 Å", "energy_meV_per_magnetic_atom": 3.4}]}, "structure": {"cell": {"a": 6.095}, "sites": [["Fe", "8c", 0.25, 0.25, 0.25], ["Zr", "4a", 0, 0, 0], ["Ge", "4b", 0.5, 0.5, 0.5]], "relaxed_in": "r²SCAN", "starting_structure": "a calculated one from the Alexandria database"}, "ground_state": {"method": "r²SCAN", "program": "dft", "energy_above_hull_meV_per_atom": 348}, "notes_on_the_results": {"notes": ["By their coarse meshes of k-points, the list's energies can be several meV off.", "Spins are opposed in 1/3 of the Fe–Fe pairs at 3.05 Å and in 2/3 at 4.31 Å. The spins form alternating (100) layers, 3.0 Å apart.", "This is the lowest state found from eight collinear starts. The list's distances and energies, per Fe, are from rougher runs with fewer k-points, on the structure relaxed from parallel spins. With the two compared states relaxed and with the full k-points, this state lies 70 meV per Fe below parallel spins. The list leaves out further states, from +26 up.", "In its magnetic order, a distortion strains the crystal by up to 1.4%, which is averaged out in the structure that is given."]}}